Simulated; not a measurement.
{"formula": "GaAsO4", "space_group": "P3_121", "property": "the elastic constants, and the bulk, shear and Young's moduli", "method": {"name": "small strains, starting from the crystal as relaxed in rVV10", "program": "VASP 6.6.1", "run_in": "rVV10", "as_run": ["VASP strained the relaxed crystal, in rVV10."], "by_quantity": ["bulk modulus: rVV10, Hill's mean"], "in_general": "The cell is strained slightly along each independent direction, its atoms are relaxed, and the elastic constants are read from the stresses, in the ground state's own method and magnetic order. The moduli are Hill's means for a dense polycrystal at 0 K. They say how a perfect crystal gives at first, and nothing of when it yields or breaks. Our DFT code, VASP or ABINIT gives the forces and stresses, and our own scripts fit the constants to them. Outside our DFT code they also relax the atoms, and they correct VASP's stress for its cutoff."}, "notes": ["VASP strained the relaxed crystal, in rVV10."], "values": {"bulk_modulus_in_GPa": 38, "shear_modulus_in_GPa": 20, "Young's_modulus_in_GPa": 51}, "structure": {"cell": {"a": 4.992, "c": 11.575}, "sites": [["Ga", "3a", 0.4463, 0, "1/3"], ["As", "3b", 0.4438, 0, "5/6"], ["O", "6c", 0.0647, 0.6742, 0.2863], ["O", "6c", 0.0854, 0.6965, 0.798]], "relaxed_in": "rVV10", "starting_structure": "a measured one from the Crystallography Open Database"}, "notes_on_the_results": {"notes": ["Elastic constants in GPa (atoms relaxed under strains of about 1%, x along a and y in the plane of a and b): C₁₁ = 53.3, C₁₂ = 23.8, C₁₃ = 25.5, C₃₃ = 96.5, C₄₄ = 23.4, C₁₄ = −3.1.", "A polycrystal, by Hill's mean: bulk modulus 37.9 GPa, shear modulus 19.9 GPa, Young's modulus 50.7 GPa, Poisson's ratio 0.28."]}, "run_times": {"this_calculation": ["The learned potential PET-OMat, finite-difference Hessian to precondition DFT's relaxation, 5 runs (18 atoms): 12 to 13 s each on 4 vCPUs (Intel Xeon), summing to 64 s.", "VASP, rVV10 relaxation in a fixed cell for the elastic constants, 5 runs (18 atoms, 72 k-points): from 75 s (2 steps) to 5.3 min (4 steps) on 32 vCPUs, summing to 20 min.", "Together these used 11 vCPU-hours."]}}